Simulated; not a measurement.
{"formula": "Cu2GaAlO4", "space_group": "P-3m1", "property": "point defect", "of": {"defect": "Si on Ga's site"}, "method": {"name": "DD-RSH-CAM supercell at one k-point, with the atoms held where r²SCAN left them after a search in PBEsol, and corrected for its size", "program": "VASP 6.6.1, with our DFT code for the band gap and the permittivities, and pydefect 0.10.1 for the correction", "known_error": "Seventeen donors' levels were 0.19 eV from measured ones on average, but the six deeper than 0.1 eV were 0.4 off and the worst 1.7."}, "notes": ["Charges from +1 to −1 were calculated, in a supercell of 96 atoms whose images lie 10.1 Å apart. There, at one mean-value k-point, away from Γ, VASP relaxed ten defect structures with PBEsol, and then, with r²SCAN, the best at each charge that the defect held. A relaxation stops, often at its first step in the second functional, once it is predicted to gain under 4 meV more in the first or 8 meV in the second, and that gain is counted. One that runs out of steps may have up to 50 meV left. The size correction (after Kumagai and Oba) uses a static permittivity of 6.8 to 10.7 by axis.", "Only the nearest neighbours are listed, so longer bonds may be left out.", "A shallow level's depth isn't the hybrid's own, since the model takes its mass and permittivity from the study in r²SCAN.", "The remaining notes are on the crystal's structure and ground state.", "r²SCAN binds monovalent Cu in oxides too weakly against divalent Cu and the metal, by about 0.1 eV for each Cu atom in our test against measurement. So it makes Cu₂O unstable against CuO and Cu, though the real one is stable.", "r²SCAN puts Cu's and Ag's filled d levels too high, so such a compound's gap is typically 0.8 to 1.5 eV too narrow, and can close."], "caution": "Some of these results are doubtful; see the notes after them.", "values": {"host_band_gap_eV": 3.69, "stable_charges": [1, 0], "transition_levels": [{"charges": "+1/0", "above_valence_band_eV": 3.6, "below_conduction_band_eV": 0.09, "kind": "shallow donor"}]}, "structure": {"cell": {"a": 2.905, "c": 11.375}, "sites": [["Cu", "2d", "1/3", "2/3", 0.2534], ["Ga", "1a", 0, 0, 0], ["Al", "1b", 0, 0, 0.5], ["O", "2d", "1/3", "2/3", 0.0905], ["O", "2d", "1/3", "2/3", 0.4167]], "relaxed_in": "r²SCAN", "starting_structure": "a calculated one from the Open Quantum Materials Database"}, "ground_state": {"method": "r²SCAN", "program": "our DFT code", "energy_above_hull_meV_per_atom": 10, "magnetic_order": "none"}, "notes_on_the_results": {"notes": ["VASP then ran DD-RSH-CAM on four of the defect's structures and on the perfect cell, with the atoms held. Those are the states that were stable in r²SCAN or might become so, and the hybrid hasn't tested any other charge. The valence-band top is the perfect cell's highest level, moved by r²SCAN's step from its k-point to the true top, and the gap of 3.7 eV is DD-RSH-CAM's by our DFT code. DD-RSH-CAM's share of exact exchange falls from 100% at short range to 19% at long range, which is the inverse of the crystal's electronic permittivity, and is half way between at 0.3 Å. In our tests DD-RSH-CAM gives Cu₂O its measured gap, but makes those of CuCl, CuBr and CuI 0.5 to 0.8 eV too wide.", "As the Fermi level rises through the gap, the defect's charge goes from +1 to 0. (+1/0) is shallow: no deeper state of its electron was found, and a hydrogen-like model with a calculated band mass of 0.57 free-electron masses binds it by roughly 0.091 eV. No negative state was found to be stable in the gap (though the crossing (+1/−1) lies only 0.50 eV inside the conduction band).", "Counting from the valence-band top, the study from r²SCAN's energies, in HSE06's gap of 2.9 eV, has (+1/0) shallow, about 0.091 eV from the conduction-band bottom by a hydrogen-like model.", "At a charge of +1, it has 6 O at 1.81 Å, where Ga had 6 O at 1.97 Å.", "At a charge of −1 the extra electrons spread widely from each of the search's usual starting structures that settled in PBEsol, whose conduction band lies too low. So three distorted starting structures were relaxed again at a k-point where that band lies 0.70 eV higher. The lowest structure that kept those electrons localised was relaxed in r²SCAN at the usual k-point, and kept them there too.", "These further numbers aren't settled. Another state at a charge of 0 isn't counted, since some of the charge is in a band. If it is counted, then by DD-RSH-CAM's own states, at +1, 0 and −1, (+1/0) lies 0.32 eV below the conduction-band bottom. The energy of so spread an electron depends on the cell. At its one k-point, the perfect crystal's lowest empty level lies 0.44 eV above the conduction-band bottom, and the electron gains up to 0.34 eV by exchange with itself."]}, "run_times": {"this_property": ["Our DFT code, r²SCAN DFPT permittivity and Born charges with their ground state (8 atoms, 225 k-points, further k-points of its own for the field's response): 12 s on 16 vCPUs (AMD EPYC).", "Our DFT code, RPA@r²SCAN dielectric matrix at one q-point with its ground state (8 atoms, 9 k-points, 746 empty bands, 150 eV screening cutoff): 8 s on 4 vCPUs (AMD EPYC).", "Our DFT code, DD-RSH-CAM single point (8 atoms, 128 k-points): 19 s on 16 vCPUs (AMD EPYC).", "Our DFT code, DD-RSH-CAM's screened stand-in single point with band energies (8 atoms, 128 k-points, bands at 3 k-points): 41 s on 16 vCPUs (AMD EPYC).", "Our DFT code, r²SCAN single point (8 atoms, 128 k-points): 5 s on 4 vCPUs (AMD EPYC).", "Our DFT code, HSE06 single point with band energies (8 atoms, 128 k-points, bands at 3 k-points): 24 s on 16 vCPUs (AMD EPYC).", "Our DFT code, r²SCAN single point with band energies (8 atoms, 300 k-points, bands at 4 k-points): 7 s on 4 vCPUs (AMD EPYC).", "Our DFT code, r²SCAN DFPT Γ-point phonons, permittivity and Born charges with their ground state (8 atoms, 225 k-points, further k-points of its own for the field's response): 20 s on 16 vCPUs (AMD EPYC).", "pydefect, finite-size charge corrections, 12 runs: 2 to 3 s each on 4 vCPUs (AMD EPYC), summing to 33 s.", "Its runs, timed or not, include those on the perfect crystal, and the semilocal search for the defect's structures."]}}